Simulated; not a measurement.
{"formula": "LaRhF6", "space_group": "R-3", "property": "electric field gradients and quadrupole couplings", "method": {"name": "r²SCAN", "program": "dft", "known_error": "In our tests on 74 crystals, 83 quadrupole couplings of various elements lay typically 10% from the measured ones, and within 25% four times in five, though small ones can be far off."}, "notes": ["The gradients are for atoms at rest. Vzz is the tensor's principal value of largest size. A coupling is the size of eQVzz/h, for the isotope's tabulated quadrupole moment Q (Stone, IAEA, INDC(NDS)-0833, 2021).", "The remaining notes are on the crystal's structure and ground state.", "In our tests on compounds of Rh, Ir, Pd, Pt or Au with oxygen or a halogen, the gap in r²SCAN was typically 30 to 50% narrower than HSE06's, which may itself be too wide."], "values": {"sites": {"La": {"Vzz_1e21_V_per_m2": -2.06, "asymmetry": 0.0, "Vzz_axis": "along c", "isotope": "139La", "quadrupole_coupling_size_MHz": 10.2, "highest_NQR_line_MHz": 2.19}, "Rh": {"Vzz_1e21_V_per_m2": 0.9, "asymmetry": 0.0}, "F": {"Vzz_1e21_V_per_m2": 14.1, "asymmetry": 0.09}}}, "structure": {"cell": {"a": 5.312, "c": 15.216}, "sites": [["La", "3a", 0, 0, 0], ["Rh", "3b", 0, 0, 0.5], ["F", "18f", 0.0406, 0.3617, 0.2439]], "relaxed_in": "r²SCAN", "starting_structure": "a calculated one, made by putting other elements into a structure from the Materials Project or the Crystallography Open Database and relaxing it with the learned potential PET-OMat"}, "ground_state": {"method": "r²SCAN", "program": "dft", "energy_above_hull_meV_per_atom": 91, "magnetic_order": "none"}, "run_times": {"this_property": ["r²SCAN single point with electric field gradients (8 atoms, 7×7×7 k-mesh): 9 s on 4 vCPUs (AMD EPYC)."]}}